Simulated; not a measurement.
{"formula": "BaScBS4", "space_group": "P2_1/m", "property": "infrared spectrum", "method": {"name": "r²SCAN, from the harmonic vibrations at Γ and the Born charges", "program": "dft", "known_error": "In our tests of r²SCAN on 200 measured infrared and Raman lines of 41 crystals, half of the frequencies were within 1.6% and nine in ten within 7%, soft ones worst, but no intensity was compared with a measurement."}, "notes": ["By symmetry, the optical modes are 13Ag + 8Bg, seen in Raman spectra alone; and 7Au + 11Bu, seen in infrared spectra alone.", "Only a few kinds of bond are examined in naming a mode's motion, so it may also stretch others.", "The lines are at their harmonic, transverse frequencies, and a negative one is imaginary. Stability away from Γ wasn't calculated. Intensities are areas, averaged over directions and for a mole of the formula as it's written. A relative one has the largest as 100, and is null where symmetry forbids the line. Brackets give the direction of the field that is absorbed. Only the main shares of the kinetic energy are given.", "The remaining notes are on the crystal's structure and ground state.", "The gap in r²SCAN is typically 20 to 30% too narrow, by our tests."], "caution": "Some of these results are doubtful; see the notes after them.", "values": {"infrared_active_lines": 18, "strongest_line_cm-1": null, "as_calculated_for_the_unstable_structure": {"strongest_line_cm-1": 599, "its_intensity_km_per_mol": 524, "total_intensity_km_per_mol": 3415, "highest_polar_longitudinal_frequency_cm-1": 692, "lines": [{"frequency_cm-1": -100, "symmetry": "Au (∥ b)", "relative_intensity": 39, "raman_active": false, "kinetic_energy": "S 77%, Sc 23%"}, {"frequency_cm-1": 63, "symmetry": "Bg", "relative_intensity": null, "raman_active": true, "kinetic_energy": "Ba 40%, Sc 37%, S 24%"}, {"frequency_cm-1": 67, "symmetry": "Ag", "relative_intensity": null, "raman_active": true, "kinetic_energy": "Ba 93%"}, {"frequency_cm-1": 73, "symmetry": "Bu (⊥ b)", "relative_intensity": 8, "raman_active": false, "kinetic_energy": "Ba 56%, S 26%, Sc 16%"}, {"frequency_cm-1": 84, "symmetry": "Au (∥ b)", "relative_intensity": 3, "raman_active": false, "kinetic_energy": "Ba 53%, Sc 24%, S 21%"}, {"frequency_cm-1": 90, "symmetry": "Ag", "relative_intensity": null, "raman_active": true, "kinetic_energy": "Ba 94%"}, {"frequency_cm-1": 98, "symmetry": "Bg", "relative_intensity": null, "raman_active": true, "kinetic_energy": "Ba 55%, S 24%, Sc 22%"}, {"frequency_cm-1": 135, "symmetry": "Ag", "relative_intensity": null, "raman_active": true, "kinetic_energy": "S 59%, Sc 31%"}, {"frequency_cm-1": 136, "symmetry": "Bu (⊥ b)", "relative_intensity": 51, "raman_active": false, "kinetic_energy": "Ba 55%, S 38%"}, {"frequency_cm-1": 147, "symmetry": "Bg", "relative_intensity": null, "raman_active": true, "kinetic_energy": "S 88%", "motion": "shifts BS₄ groups"}, {"frequency_cm-1": 150, "symmetry": "Ag", "relative_intensity": null, "raman_active": true, "kinetic_energy": "S 49%, Sc 49%"}, {"frequency_cm-1": 163, "symmetry": "Au (∥ b)", "relative_intensity": 14, "raman_active": false, "kinetic_energy": "S 91%", "motion": "turns BS₄ groups"}, {"frequency_cm-1": 176, "symmetry": "Bg", "relative_intensity": null, "raman_active": true, "kinetic_energy": "S 68%, Sc 29%"}, {"frequency_cm-1": 190, "symmetry": "Bu (⊥ b)", "relative_intensity": 18, "raman_active": false, "kinetic_energy": "S 93%", "motion": "turns BS₄ groups"}, {"frequency_cm-1": 190, "symmetry": "Ag", "relative_intensity": null, "raman_active": true, "kinetic_energy": "S 63%, Sc 30%"}, {"frequency_cm-1": 193, "symmetry": "Bg", "relative_intensity": null, "raman_active": true, "kinetic_energy": "S 97%", "motion": "turns BS₄ groups"}, {"frequency_cm-1": 200, "symmetry": "Ag", "relative_intensity": null, "raman_active": true, "kinetic_energy": "S 74%, Sc 16%"}, {"frequency_cm-1": 208, "symmetry": "Bu (⊥ b)", "relative_intensity": 80, "raman_active": false, "kinetic_energy": "Sc 54%, S 40%", "motion": "stretches Sc–S"}, {"frequency_cm-1": 214, "symmetry": "Au (∥ b)", "relative_intensity": 26, "raman_active": false, "kinetic_energy": "S 87%", "motion": "stretches Sc–S"}, {"frequency_cm-1": 225, "symmetry": "Au (∥ b)", "relative_intensity": 26, "raman_active": false, "kinetic_energy": "S 75%, Sc 21%", "motion": "bends BS₄ groups"}, {"frequency_cm-1": 235, "symmetry": "Ag", "relative_intensity": null, "raman_active": true, "kinetic_energy": "S 60%, Sc 36%", "motion": "stretches Sc–S"}, {"frequency_cm-1": 245, "symmetry": "Bu (⊥ b)", "relative_intensity": 49, "raman_active": false, "kinetic_energy": "Sc 53%, S 40%", "motion": "stretches Sc–S"}, {"frequency_cm-1": 258, "symmetry": "Bg", "relative_intensity": null, "raman_active": true, "kinetic_energy": "S 98%", "motion": "bends BS₄ groups"}, {"frequency_cm-1": 260, "symmetry": "Au (∥ b)", "relative_intensity": 11, "raman_active": false, "kinetic_energy": "S 96%", "motion": "bends BS₄ groups"}, {"frequency_cm-1": 274, "symmetry": "Bg", "relative_intensity": null, "raman_active": true, "kinetic_energy": "S 88%", "motion": "bends BS₄ groups"}, {"frequency_cm-1": 291, "symmetry": "Bu (⊥ b)", "relative_intensity": 13, "raman_active": false, "kinetic_energy": "S 93%", "motion": "bends BS₄ groups"}, {"frequency_cm-1": 295, "symmetry": "Ag", "relative_intensity": null, "raman_active": true, "kinetic_energy": "S 79%, Sc 20%", "motion": "bends BS₄ groups"}, {"frequency_cm-1": 314, "symmetry": "Ag", "relative_intensity": null, "raman_active": true, "kinetic_energy": "S 88%", "motion": "bends BS₄ groups"}, {"frequency_cm-1": 329, "symmetry": "Bu (⊥ b)", "relative_intensity": 45, "raman_active": false, "kinetic_energy": "S 73%, Sc 26%", "motion": "bends BS₄ groups"}, {"frequency_cm-1": 332, "symmetry": "Ag", "relative_intensity": null, "raman_active": true, "kinetic_energy": "S 95%", "motion": "bends BS₄ groups"}, {"frequency_cm-1": 342, "symmetry": "Bu (⊥ b)", "relative_intensity": 13, "raman_active": false, "kinetic_energy": "S 93%", "motion": "bends BS₄ groups"}, {"frequency_cm-1": 404, "symmetry": "Ag", "relative_intensity": null, "raman_active": true, "kinetic_energy": "S 98%", "motion": "stretches B–S symmetrically"}, {"frequency_cm-1": 405, "symmetry": "Bu (⊥ b)", "relative_intensity": 9, "raman_active": false, "kinetic_energy": "S 98%", "motion": "stretches B–S symmetrically"}, {"frequency_cm-1": 597, "symmetry": "Ag", "relative_intensity": null, "raman_active": true, "kinetic_energy": "B 86%", "motion": "stretches B–S antisymmetrically"}, {"frequency_cm-1": 599, "symmetry": "Bu (⊥ b)", "relative_intensity": 100, "raman_active": false, "kinetic_energy": "B 87%", "motion": "stretches B–S antisymmetrically"}, {"frequency_cm-1": 604, "symmetry": "Au (∥ b)", "relative_intensity": 73, "raman_active": false, "kinetic_energy": "B 86%", "motion": "stretches B–S antisymmetrically"}, {"frequency_cm-1": 606, "symmetry": "Bg", "relative_intensity": null, "raman_active": true, "kinetic_energy": "B 86%", "motion": "stretches B–S antisymmetrically"}, {"frequency_cm-1": 664, "symmetry": "Ag", "relative_intensity": null, "raman_active": true, "kinetic_energy": "B 86%", "motion": "stretches B–S antisymmetrically"}, {"frequency_cm-1": 673, "symmetry": "Bu (⊥ b)", "relative_intensity": 74, "raman_active": false, "kinetic_energy": "B 84%, S 15%", "motion": "stretches B–S antisymmetrically"}]}}, "structure": {"cell": {"a": 5.956, "b": 6.379, "c": 8.199, "beta": 108.58}, "sites": [["Ba", "2e", 0.231, 0.25, 0.4304], ["Sc", "2e", 0.2708, 0.25, 0.9481], ["B", "2e", 0.7139, 0.25, 0.8279], ["S", "2e", 0.8978, 0.25, 0.6677], ["S", "2e", 0.9214, 0.25, 0.0593], ["S", "4f", 0.4953, 0.5096, 0.2091]], "relaxed_in": "r²SCAN", "starting_structure": "a calculated one from the Alexandria database"}, "ground_state": {"method": "r²SCAN", "program": "dft", "energy_above_hull_meV_per_atom": 73, "magnetic_order": "none"}, "notes_on_the_results": {"notes": ["The second strongest line, at 208 cm⁻¹, is 80% as strong as the strongest, so a small error could make them change places. No line or strength counts as a value, since the structure is unstable.", "The Born charges, as means over directions and each element's atoms, are 3.03 for Ba, 3.58 for Sc, 1.62 for B and −2.06 for S. A line's dipole needn't follow from the mean Born charges, since their principal values run from 2.46 to 4.03 for Ba, from 2.60 to 4.52 for Sc, from 1.30 to 2.03 for B and from −2.75 to −1.56 for S.", "An imaginary frequency means that in r²SCAN the crystal would distort along that vibration. Moving the atoms along the vibration at 100i cm⁻¹ would lower the space group to P2_1."]}, "run_times": {"this_property": ["r²SCAN DFPT Γ-point phonons, permittivity and Born charges with their ground state (14 atoms, 60 k-points, further k-points of its own for the field's response): 48 s on 16 vCPUs (Intel Xeon)."]}}